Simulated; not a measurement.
{"formula": "Ce2AsTe3", "space_group": "P-4m2", "property": "a calculation that gave no result", "of": {"calculation": "magnetocrystalline anisotropy", "settings": {"functional": "r2SCAN", "self-consistent": false}}, "method": {"name": "magnetocrystalline anisotropy, for the crystal as relaxed in r²SCAN+rVV10", "program": "dft"}, "notes": ["The remaining notes are on the crystal's structure and ground state.", "r²SCAN leaves the 4f electron of trivalent Ce at the Fermi level, which can make an insulator a metal. A partly filled 4f shell has several states in r²SCAN, and a calculation can end in one that is up to 0.1 eV per atom above the lowest.", "r²SCAN+rVV10 can give a metal moments that are too large, or that the real one lacks, and can choose the wrong order."], "caution": "The crystal's structure or ground state is in some doubt; see the notes after the results.", "structure": {"cell": {"a": 4.336, "c": 9.194}, "sites": [["Ce", "2g", 0, 0.5, 0.2658], ["As", "1a", 0, 0, 0], ["Te", "1b", 0.5, 0.5, 0], ["Te", "2g", 0, 0.5, 0.6297]], "relaxed_in": "r²SCAN+rVV10", "starting_structure": "a calculated one from the Alexandria database"}, "ground_state": {"method": "r²SCAN+rVV10", "program": "dft", "energy_above_hull_meV_per_atom": 2, "magnetic_order": "antiferromagnetic", "kind_of_order_is_decided_in_this_method": false}, "notes_on_the_results": {"notes": ["The anisotropy is not settled, since the spins' response to spin–orbit coupling could not be solved.", "The remaining notes are on the crystal's structure and ground state.", "The magnetic order is undecided, since the states that were compared may fill their orbitals differently.", "In its magnetic order, a distortion strains the crystal by up to 0.3%, which is averaged out in the structure that is given."]}, "run_times": {"this_calculation": ["r²SCAN single point with force-theorem magnetic anisotropy, stopped by an error (12 atoms, 108 k-points, spin-polarised): 4.1 min on 16 vCPUs (Intel Xeon)."]}}